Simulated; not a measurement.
{"material": "amorphous SiO₂/largely crystalline HfO₂ with an oxide layer of 75% Sr and 25% Ge", "family": "dipole layers between amorphous silica and largely crystalline hafnia", "design": {"dopant": "Ge", "codopant": "Sr", "share": 75}, "added_cations_1e14_per_cm2": {"Ge": 1.81, "Sr": 5.44}, "method": "Learned potentials made this structure. NEP89 quenched the two films, and PET-MAD relaxed them, and then, with every mass set to 25 u, melted the middle of the stack at 5000 K, held it at 3200 K for 4.5 ps, cooled it to 1400 K in 9 ps and then to 100 K, and relaxed it. r²SCAN at 500 eV (PAW, Γ point, dipole correction) then relaxed it for up to 12 steps, towards 0.12 eV/Å. Atoms tagged 0 stayed where the potentials put them, and those tagged 2 moved as one body. The undoped stacks' and crystalline oxides' values were calculated beforehand in the DFT code, with the same PAW files. A threshold shift is the vacuum step of a blank, which is the same stack with a layer of HfO₂, less this stack's.", "check_against_measurements": "This method missed its check: for six elements, differences between mean shifts were 0.32 V off, where 0.25 was allowed and predicting no change gives 0.44. That supports a large change's direction, and not its size. The other quantities are unchecked. No measured shift was compared for Ge. Measured with Sr alone, in other stacks: the most negative of five caps of unknown dose (Kirsch et al., Applied Physics Letters, 2008), whose shifts were 0.25 to 0.6 V in size (Sivasubramani et al., VLSI Symposium 2007).", "limits": "There is no silicon channel, gate metal or fixed charge, and the layer was put at the interface by hand. The potentials have no explicit long-range electrostatics. PET-MAD's energies favour large dipoles more than r²SCAN's do, so it probably exaggerates differences between layers. The slab's free faces can set its gap. The melt's height is fixed by an assumed volume for each oxide, which the added thickness mostly repeats.", "note": "This is one small glass. Its step scatters from glass to glass by 0.6 to 1.2 V, depending on the layer, so only the mean of many is a prediction. A state's shares are as the DFT code divides it among the atoms, and another division would give other shares.", "zero_of_the_shifts": "The blank only adds HfO₂ to HfO₂, which should shift nothing, yet its vacuum step lies 0.26 ± 0.05 V from that of the stack with no layer, for an unknown cause. So the zero of these shifts is unsure by about that much, and those from the blank were mostly more negative than the measured ones.", "threshold_shift_of_all_cells_V": {"mean": -0.923, "standard_error": 0.083, "cells": 128, "mean_from_the_stack_with_no_layer": -0.659}, "r2SCAN": {"vacuum_step_hafnia_less_silica_eV": -1.107, "slab_gap_eV": 3.879, "highest_filled_state_shares": {"O": 0.95, "Si": 0.03, "Hf": 0.0, "Sr": 0.02, "Ge": 0.0}, "lowest_empty_state_shares": {"O": 0.61, "Si": 0.1, "Hf": 0.15, "Sr": 0.11, "Ge": 0.04}, "threshold_shift_V": -0.232, "largest_force_left_eV_per_angstrom": 0.349, "dopants": {"Ge": {"effective_coordination_number": 3.91, "oxygen_bond_angstrom": 1.76, "share_of_its_oxygens_on_Si": 0.38, "share_of_its_oxygens_on_Hf": 0.5}, "Sr": {"effective_coordination_number": 4.77, "oxygen_bond_angstrom": 2.5, "share_of_its_oxygens_on_Si": 0.6, "share_of_its_oxygens_on_Hf": 0.48}}, "Si_O_Si_bridges": 39, "oxygens_on_one_Si": 19, "O_O_bonds": 0}, "structure_from_the_learned_potentials": {"cell_angstrom": [10.5, 10.5, 29.0], "elements": "O Si O O O O Si O O O Si O O O Si O O Si O Si O Si O O O Si O Si Si O Si Si O O O O Si O O O O O Si O O O O O Si Si Si Si O O O O O O O O Si O O Si Si Si O O Si O Si O Hf O O O Hf Hf Hf O O O Hf Hf O O O Hf Hf O O Hf O O O O Hf O O Hf Hf Hf O O O O O O Hf O Hf O O O O O Hf O Hf Hf O Hf O Hf O O O O O O Hf O Hf O O O O O Hf Hf O O O O O O Sr O Sr Ge Sr O O Sr O Sr Ge O O O Sr O", "tags": "101011110110010110111010100010111101110000100001001010100100000101101100222222211122122112121111122112221122211121212121212121212211221212111211111111111111111111", "positions_angstrom": [[5.766, 8.196, 14.272], [9.276, 6.598, 8.866], [1.292, 0.004, 10.689], [2.996, 5.014, 5.149], [5.157, 9.778, 12.238], [1.572, 2.662, 11.011], [9.983, 5.248, 12.355], [7.348, 8.248, 12.075], [1.563, 6.036, 6.88], [8.599, 6.634, 10.33], [4.047, 0.341, 12.93], [9.256, 2.443, 7.434], [2.486, 1.594, 8.873], [8.146, 9.555, 16.486], [8.118, 1.306, 7.322], [9.849, 1.621, 10.316], [2.961, 6.04, 14.458], [5.619, 5.34, 8.42], [3.56, 1.036, 11.455], [2.287, 1.311, 10.45], [9.973, 4.34, 10.967], [3.418, 9.474, 7.403], [7.058, 2.555, 11.692], [8.483, 7.932, 8.348], [4.86, 0.476, 18.625], [4.455, 5.193, 5.852], [5.246, 6.572, 5.49], [1.819, 4.564, 6.216], [8.14, 0.688, 16.354], [4.248, 5.209, 7.51], [5.555, 9.359, 18.65], [0.18, 3.054, 10.243], [2.453, 3.442, 14.128], [9.504, 9.243, 10.951], [0.328, 7.123, 8.812], [3.547, 5.018, 12.072], [5.844, 8.334, 12.679], [0.995, 5.187, 12.857], [0.644, 3.569, 8.721], [4.739, 2.2, 7.566], [10.146, 8.079, 6.438], [4.772, 8.794, 6.827], [8.791, 7.841, 11.451], [6.522, 4.073, 7.901], [7.016, 1.912, 6.288], [3.622, 9.763, 9.006], [6.17, 6.789, 7.948], [10.151, 0.582, 12.768], [5.922, 2.996, 6.81], [5.887, 7.631, 6.574], [10.2, 0.26, 11.242], [8.675, 8.676, 6.922], [5.184, 9.166, 17.011], [8.685, 10.321, 6.971], [7.009, 0.891, 15.161], [0.257, 4.085, 6.113], [2.465, 3.141, 6.738], [9.724, 6.895, 12.413], [2.119, 8.528, 7.256], [7.323, 1.287, 8.737], [10.026, 3.853, 7.567], [3.101, 0.407, 6.67], [5.366, 3.873, 5.55], [4.967, 5.634, 11.592], [0.922, 7.451, 7.319], [5.867, 1.994, 14.942], [8.821, 4.526, 13.288], [9.201, 5.213, 7.967], [2.503, 4.888, 13.41], [6.266, 5.235, 12.445], [3.167, 1.871, 7.418], [7.318, 8.254, 6.084], [9.878, 2.315, 22.321], [8.523, 9.319, 23.782], [3.272, 5.815, 23.792], [8.522, 5.815, 23.783], [9.89, 5.814, 22.315], [7.221, 4.063, 23.421], [9.89, 9.316, 22.313], [9.609, 5.847, 20.121], [8.469, 7.179, 15.417], [7.118, 5.874, 19.886], [1.976, 7.565, 23.422], [7.227, 7.566, 23.413], [1.762, 0.642, 18.032], [8.464, 0.579, 21.832], [6.073, 2.317, 23.85], [6.688, 8.066, 16.085], [8.122, 7.681, 19.722], [3.214, 4.058, 21.841], [6.476, 7.783, 18.422], [1.968, 0.567, 23.429], [4.412, 4.043, 18.287], [4.475, 8.954, 19.891], [9.606, 4.008, 18.193], [4.383, 5.799, 20.222], [3.07, 0.607, 19.675], [0.82, 2.315, 23.851], [5.743, 4.063, 22.037], [5.703, 2.389, 18.388], [3.019, 4.037, 19.756], [4.638, 5.816, 22.319], [0.494, 4.063, 22.038], [6.082, 5.82, 23.841], [9.57, 9.263, 20.162], [9.648, 2.394, 20.182], [3.227, 7.568, 21.837], [5.742, 0.569, 22.037], [4.626, 2.317, 22.328], [3.839, 6.799, 17.927], [0.411, 2.305, 18.54], [1.387, 7.537, 18.378], [6.084, 9.314, 23.843], [7.069, 2.371, 19.982], [5.753, 7.567, 22.025], [6.92, 4.111, 18.079], [7.221, 0.568, 23.42], [6.626, 3.388, 14.44], [4.638, 9.317, 22.321], [0.498, 9.408, 18.526], [3.264, 2.318, 23.81], [2.973, 7.399, 19.666], [8.465, 4.056, 21.833], [8.212, 4.12, 19.709], [0.831, 5.819, 23.846], [1.826, 5.677, 20.007], [3.272, 9.318, 23.793], [1.956, 9.396, 19.935], [0.494, 0.57, 22.038], [3.213, 0.579, 21.842], [5.624, 5.82, 18.396], [6.131, 6.154, 16.436], [1.969, 4.062, 23.428], [8.514, 2.317, 23.801], [0.15, 6.024, 16.45], [0.505, 7.566, 22.028], [4.353, 2.358, 20.164], [8.478, 7.568, 21.828], [8.259, 0.722, 19.701], [0.412, 5.703, 18.501], [9.79, 0.575, 18.421], [0.83, 9.313, 23.844], [1.654, 3.991, 18.042], [6.968, 9.676, 19.593], [4.859, 1.454, 13.769], [9.45, 1.589, 16.018], [3.069, 8.086, 15.781], [2.883, 10.091, 13.693], [8.295, 4.64, 15.971], [9.869, 7.619, 16.331], [5.877, 1.084, 10.288], [5.12, 2.398, 16.312], [0.508, 8.958, 16.351], [3.394, 4.338, 16.153], [5.222, 5.343, 9.997], [0.902, 1.26, 14.528], [7.225, 3.786, 12.798], [4.865, 7.289, 11.81], [1.834, 2.29, 19.97], [9.354, 7.607, 18.111], [2.78, 8.52, 10.741], [7.395, 1.255, 17.744]]}, "structure_after_r2SCAN": {"cell_angstrom": [10.5, 10.5, 29.0], "elements": "O Si O O O O Si O O O Si O O O Si O O Si O Si O Si O O O Si O Si Si O Si Si O O O O Si O O O O O Si O O O O O Si Si Si Si O O O O O O O O Si O O Si Si Si O O Si O Si O Hf O O O Hf Hf Hf O O O Hf Hf O O O Hf Hf O O Hf O O O O Hf O O Hf Hf Hf O O O O O O Hf O Hf O O O O O Hf O Hf Hf O Hf O Hf O O O O O O Hf O Hf O O O O O Hf Hf O O O O O O Sr O Sr Ge Sr O O Sr O Sr Ge O O O Sr O", "tags": "101011110110010110111010100010111101110000100001001010100100000101101100222222211122122112121111122112221122211121212121212121212211221212111211111111111111111111", "positions_angstrom": [[5.955, 8.288, 14.086], [9.276, 6.598, 8.866], [1.412, 0.015, 10.708], [2.996, 5.014, 5.149], [5.55, 9.958, 12.065], [1.707, 2.663, 11.023], [10.199, 5.475, 12.268], [7.602, 8.222, 12.072], [1.563, 6.036, 6.88], [8.639, 6.633, 10.344], [4.392, 0.423, 12.769], [9.256, 2.443, 7.434], [2.486, 1.594, 8.873], [8.754, 9.701, 15.944], [8.118, 1.306, 7.322], [9.954, 1.695, 10.382], [3.223, 6.317, 14.253], [5.619, 5.34, 8.42], [3.726, 1.085, 11.374], [2.402, 1.301, 10.442], [10.272, 4.473, 10.975], [3.418, 9.474, 7.403], [7.401, 3.189, 11.31], [8.483, 7.932, 8.348], [5.607, 0.631, 18.349], [4.455, 5.193, 5.852], [5.246, 6.572, 5.49], [1.819, 4.564, 6.216], [8.666, 0.828, 15.865], [4.248, 5.209, 7.51], [6.287, 9.534, 18.276], [0.316, 3.101, 10.275], [2.955, 3.686, 13.929], [9.574, 9.367, 10.769], [0.328, 7.123, 8.812], [3.338, 5.467, 11.81], [6.058, 8.458, 12.499], [0.995, 5.194, 13.149], [0.644, 3.569, 8.721], [4.739, 2.2, 7.566], [10.146, 8.079, 6.438], [4.772, 8.794, 6.827], [9.002, 7.942, 11.326], [6.522, 4.073, 7.901], [7.016, 1.912, 6.288], [3.622, 9.763, 9.006], [6.17, 6.789, 7.948], [10.312, 0.488, 12.781], [5.922, 2.996, 6.81], [5.887, 7.631, 6.574], [10.322, 0.301, 11.235], [8.675, 8.676, 6.922], [5.871, 9.394, 16.667], [8.685, 10.321, 6.971], [7.484, 0.975, 14.699], [0.257, 4.085, 6.113], [2.465, 3.141, 6.738], [10.24, 7.139, 12.084], [2.119, 8.528, 7.256], [7.323, 1.287, 8.737], [10.026, 3.853, 7.567], [3.101, 0.407, 6.67], [5.366, 3.873, 5.55], [4.881, 5.854, 11.509], [0.922, 7.451, 7.319], [6.31, 2.042, 14.626], [8.803, 5.096, 13.061], [9.201, 5.213, 7.967], [2.623, 5.124, 13.348], [5.946, 5.332, 12.586], [3.167, 1.871, 7.418], [7.318, 8.254, 6.084], [10.642, 2.489, 21.873], [9.288, 9.492, 23.334], [4.037, 5.988, 23.344], [9.287, 5.988, 23.335], [10.655, 5.987, 21.867], [7.986, 4.236, 22.973], [10.655, 9.49, 21.865], [10.362, 6.043, 19.62], [9.017, 7.351, 15.018], [7.878, 6.047, 19.455], [2.74, 7.738, 22.974], [7.992, 7.739, 22.965], [2.482, 0.824, 17.601], [9.229, 0.752, 21.383], [6.838, 2.49, 23.402], [7.232, 8.177, 15.704], [8.854, 7.867, 19.299], [3.979, 4.231, 21.392], [7.222, 7.929, 17.941], [2.733, 0.74, 22.981], [5.129, 4.245, 17.798], [5.247, 9.064, 19.508], [10.344, 4.144, 17.756], [5.133, 5.952, 19.783], [3.775, 0.784, 19.257], [1.585, 2.489, 23.403], [6.508, 4.236, 21.589], [6.392, 2.555, 18.007], [3.759, 4.243, 19.295], [5.403, 5.989, 21.871], [1.259, 4.236, 21.59], [6.847, 5.994, 23.393], [10.324, 9.487, 19.739], [10.401, 2.547, 19.744], [3.992, 7.741, 21.389], [6.507, 0.743, 21.589], [5.391, 2.49, 21.88], [4.593, 7.013, 17.532], [1.189, 2.491, 18.142], [2.121, 7.725, 17.874], [6.848, 9.487, 23.395], [7.832, 2.529, 19.55], [6.518, 7.74, 21.577], [7.643, 4.257, 17.665], [7.986, 0.741, 22.972], [6.942, 3.529, 14.224], [5.402, 9.49, 21.873], [1.176, 9.576, 18.09], [4.029, 2.492, 23.362], [3.687, 7.592, 19.23], [9.23, 4.23, 21.385], [8.967, 4.282, 19.27], [1.596, 5.992, 23.398], [2.574, 5.884, 19.572], [4.036, 9.492, 23.345], [2.693, 9.563, 19.472], [1.259, 0.743, 21.59], [3.978, 0.752, 21.394], [6.347, 5.979, 18.024], [6.728, 6.231, 15.997], [2.734, 4.236, 22.98], [9.279, 2.49, 23.352], [0.628, 6.274, 16.097], [1.27, 7.739, 21.58], [5.095, 2.582, 19.716], [9.242, 7.741, 21.38], [9.006, 0.89, 19.239], [1.181, 5.849, 18.021], [10.498, 0.783, 17.905], [1.595, 9.486, 23.396], [2.38, 4.178, 17.642], [7.729, 9.798, 19.186], [5.253, 1.626, 13.442], [9.859, 1.856, 15.504], [3.58, 8.338, 15.519], [3.316, 10.175, 13.636], [9.058, 4.699, 15.615], [10.407, 7.903, 15.905], [6.028, 1.582, 10.392], [5.622, 2.362, 16.032], [1.106, 9.205, 15.889], [4.664, 4.695, 15.45], [5.255, 5.358, 9.995], [1.366, 1.243, 14.341], [7.31, 4.201, 12.62], [5.013, 7.507, 11.606], [2.589, 2.47, 19.569], [10.042, 8.042, 17.694], [2.673, 8.388, 10.594], [8.003, 1.337, 17.314]]}, "run_times": ["melt and quench of 2 cells with the learned potential PET-MAD, 64 runs (162 atoms): 2,434 to 6,188 s each on 4 vCPUs (AMD EPYC, Intel Xeon).", "r²SCAN relaxation, 128 runs (162 atoms): 106 to 1,242 s each on 16 vCPUs (AMD EPYC, Intel Xeon).", "HSE06 single point, 4 runs (162 atoms): 413 to 866 s each on 16 vCPUs (AMD EPYC, Intel Xeon)."]}